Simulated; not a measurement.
{"formula": "Cs3Tb2Br9", "space_group": "R-3c", "property": "refractive index and optical absorption", "method": {"name": "r²SCAN+rVV10 by independent particles, moved to HSE06's gap, without excitons, local fields, phonons or spin–orbit coupling", "program": "our DFT code"}, "notes": ["The 4f electrons of Tb are held in the core, so every transition from or to them is missing, and the real crystal can absorb light below these onsets.", "The onsets rest on HSE06's gap, which is too narrow in such halides, and leave out excitons, which lower a real edge and so take back part of that error. In our tests on five, that gap lay from 1.5 eV under the measured edge of absorption to 0.3 above it.", "The remaining notes are on the crystal's structure and ground state.", "Tb is calculated as trivalent, with its 4f electrons held in the core, so their moment and levels are left out. Its PAW file is pslibrary's, regenerated with an added f projector that was set by agreement with VASP.", "The gap in r²SCAN+rVV10 is usually too narrow, but the 4f levels that are left out, above all Pr's and Tb's, can really lie inside a wide gap, and make the real one narrower still."], "structure": {"cell": {"a": 13.544, "c": 19.119}, "sites": [["Cs", "18e", 0.3375, 0, 0.25], ["Tb", "12c", 0, 0, 0.1485], ["Br", "18e", 0.8408, 0, 0.25], ["Br", "36f", 0.0067, 0.1812, 0.416]], "relaxed_in": "r²SCAN+rVV10", "starting_structure": "a measured one from the Crystallography Open Database"}, "values": {"refractive_index_at_long_wavelengths": 1.81, "electronic_permittivity": 3.28, "refractive_index_at_589_nm": 1.85, "refractive_index_at_589_nm_by_polarisation": {"across c": 1.86, "along c": 1.83}, "birefringence_at_long_wavelengths": 0.022, "birefringence_at_589_nm": 0.025, "abbe_number": 31, "onset_of_direct_absorption_at_1_per_μm_eV": 5.33, "onset_above_band_gap_eV": 0.22, "onset_of_direct_absorption_at_10_per_μm_eV": 5.4, "direct_absorption_at_589_nm_per_μm": 0, "efficiency_of_an_ideal_solar_cell_0.5_μm_thick_by_direct_absorption_percent": 0.0}, "ground_state": {"method": "r²SCAN+rVV10", "program": "our DFT code", "energy_above_hull_meV_per_atom": 0, "magnetic_order_without_4f_moments": "none"}, "notes_on_the_results": {"notes": ["Every transition is moved up by 0.72 eV, which makes the least direct gap 5.11 eV, as in HSE06. That is also its band gap.", "The transition across r²SCAN+rVV10's least direct gap, at Γ, is forbidden or nearly so: its Kane energy 2|p|²/m is under 0.01 eV. The first transition at that point whose mean Kane energy is 1 eV or more lies 0.54 eV higher.", "The polarisations' onsets lie close together: their spread, from where one reaches 1 per μm to where all do, is 0.04 eV.", "Up to 12 eV, the mean ε₂, smoothed, has peaks of 3.7 at 6.0 eV and 4.7 at 8.5 eV."], "on_the_method": {"known_error": "We have no test with 4f electrons held in the core, and in our tests on 54 other crystals with direct gaps over 1.2 eV, it missed the refractive index measured below the gap by 3% on average."}}, "run_times": {"this_property": ["Our DFT code, HSE06 single point with band energies (28 atoms, 9 k-points, bands at 3 k-points): 2.5 min on 32 vCPUs (AMD EPYC).", "Our DFT code, r²SCAN+rVV10 single point with independent-particle optics, 2 runs (28 atoms, 3×3×3 k-mesh): 34 s (1 k-point for the optics, 99 empty bands) and 11 min (191 empty bands) on 16 vCPUs (AMD EPYC).", "Together these used 4.5 vCPU-hours."]}}